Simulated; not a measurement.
{"formula": "MgZrO3", "space_group": "R-3", "property": "dielectric response", "method": {"name": "r²SCAN perturbation theory, at 0 K", "program": "dft", "known_error": "In our tests against measurements, in r²SCAN, electronic permittivities under 5, in transition metals' compounds, were typically 10% off (4 crystals), and static ones under 20 were 4% off (85, mostly measured at room temperature)."}, "notes": ["The indices and the reflectance, at normal incidence, hold well below the gap and above the vibrations, and the polarisability is by Clausius and Mossotti's relation. A single permittivity is a mean over directions, and the single index and the reflectance follow from the mean electronic permittivity. The principal indices are listed lowest first, and the birefringence is their spread.", "Tensors have x along a and y in the plane of a and b, and a Born tensor is that of the atom at its site's listed position, with a row for each direction of the field.", "The listed frequencies are harmonic, at Γ and transverse, with each degenerate set given once. Stability away from Γ wasn't calculated.", "The remaining notes are on the crystal's structure and ground state.", "The gap in r²SCAN is typically 20 to 30% too narrow, by our tests."], "caution": "The crystal's structure or ground state is in some doubt; see the notes after the results.", "structure": {"cell": {"a": 5.335, "c": 14.124}, "sites": [["Mg", "6c", 0, 0, 0.1456], ["Zr", "6c", 0, 0, 0.3588], ["O", "18f", 0.0034, 0.3013, 0.251]], "relaxed_in": "r²SCAN", "starting_structure": "a calculated one from the Alexandria database"}, "values": {"static_permittivity": 15.2, "electronic_permittivity": 3.86, "ionic_permittivity": 11.4, "refractive_index": 1.96, "principal_refractive_indices": [1.859, 2.016, 2.016], "birefringence": 0.157, "reflectance_below_the_gap": 0.106, "electronic_polarisability_Å3_per_formula_unit": 6.76, "static_permittivity_tensor": [[16.3, 0, 0], [0, 16.3, 0], [0, 0, 13.1]], "electronic_permittivity_tensor": [[4.06, 0, 0], [0, 4.06, 0], [0, 0, 3.46]], "born_charges_e": [{"site": "Mg", "mean": 2.31, "tensor": [[2.2, 0.05, 0], [-0.05, 2.2, 0], [0, 0, 2.53]]}, {"site": "Zr", "mean": 4.73, "tensor": [[5.31, 0.03, 0], [-0.03, 5.31, 0], [0, 0, 3.57]]}, {"site": "O", "mean": -2.35, "tensor": [[-1.82, -0.23, -0.47], [-0.17, -3.18, -0.07], [-0.46, -0.15, -2.03]]}], "infrared_active_frequencies_cm-1": [245, 284, 310, 359, 420, 452, 510, 657], "permittivity_that_each_adds": [1.17, 2.42, 4.66, 0.18, 1.29, 0.57, 1.03, 0.02], "other_optical_frequencies_cm-1": [176, 261, 269, 295, 330, 371, 429, 475, 593, 662], "highest_polar_longitudinal_frequency_cm-1": 738}, "ground_state": {"method": "r²SCAN", "program": "dft", "energy_above_hull_meV_per_atom": 70, "magnetic_order": "none"}, "notes_on_the_results": {"notes": ["Of the 11.4 that the ions add to the mean permittivity, 4.66 comes from the vibration at 310 cm⁻¹ (kinetic energy 53% O and 46% Mg), 2.42 from that at 284 cm⁻¹ (73% O and 19% Mg) and 1.29 from that at 420 cm⁻¹ (95% O). The lowest vibration that adds 0.1 or more is at 245 cm⁻¹ (37% Mg, 32% Zr and 30% O), and adds 1.17. The polar vibrations' mean frequency, weighted by what each adds and taken over inverse squares, is 316 cm⁻¹.", "The lowest optical vibration's kinetic energy is 92% Zr, and the highest one's 100% O.", "The structure's symmetry forbids piezoelectricity.", "The remaining notes are on the crystal's structure and ground state.", "Another structure of this formula, one from Alexandria in space group R3c, lies 23 meV per atom below the crystal."]}, "run_times": {"this_property": ["r²SCAN DFPT Γ-point phonons, permittivity and Born charges with their ground state (10 atoms, 98 k-points, further k-points of its own for the field's response): 13 s on 16 vCPUs (AMD EPYC)."]}}